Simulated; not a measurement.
{"formula": "Rh2GeAs", "space_group": "P2_1/m", "property": "electric field gradients and quadrupole couplings", "method": {"name": "r²SCAN", "program": "dft", "known_error": "In our tests on 74 crystals, 83 quadrupole couplings of various elements lay typically 10% from the measured ones, and within 25% four times in five, though small ones can be far off."}, "notes": ["The gradients are for atoms at rest. Vzz is the tensor's principal value of largest size. A coupling is the size of eQVzz/h, for the isotope's tabulated quadrupole moment Q (Stone, IAEA, INDC(NDS)-0833, 2021). A site's number counts its element's sites in the structure's order."], "caution": "Some of these results are doubtful; see the notes after them.", "values": {"sites": {"Rh1": {"Vzz_1e21_V_per_m2": 3.76, "asymmetry": 0.51}, "Rh2": {"Vzz_1e21_V_per_m2": -3.36, "asymmetry": 0.64}, "Ge": {"Vzz_1e21_V_per_m2": -7.16, "asymmetry": 0.73, "isotope": "73Ge", "quadrupole_coupling_size_MHz": 33.9, "highest_NQR_line_MHz": 5.41}, "As": {"Vzz_1e21_V_per_m2": 10.4, "asymmetry": 0.93, "Vzz_axis": "at 84° to its shortest bond (to Rh)", "isotope": "75As", "quadrupole_coupling_size_MHz": 78.1, "highest_NQR_line_MHz": 44.3}}}, "structure": {"cell": {"a": 5.55, "b": 3.572, "c": 6.191, "beta": 90.26}, "sites": [["Rh", "2e", -0.0016, 0.25, 0.2972], ["Rh", "2e", 0.4997, 0.25, 0.1982], ["Ge", "2e", 0.6884, 0.25, 0.5786], ["As", "2e", 0.1954, 0.25, 0.9155]], "relaxed_in": "r²SCAN", "starting_structure": "a calculated one from the Open Quantum Materials Database"}, "ground_state": {"method": "r²SCAN", "program": "dft", "energy_above_hull_meV_per_atom": 9, "magnetic_order": "none"}, "notes_on_the_results": {"notes": ["By Löwdin's projections, As's p orbital along the axis of Vzz holds 1.05 electrons, and the two across it 1.15 each on average. These counts move charge from anions to cations, so they compare only between sites with like neighbours, and to about 0.03 electron. In our tests an imbalance of under 0.2 electron followed the gradient poorly.", "At Rh1, Rh2 and Ge, a coarser mesh of k-points may change the gradient by up to a quarter, or by 0.04 × 10²¹ V/m² where it is small.", "Where the asymmetry is near 1, Vzz's sign and axis say little.", "The remaining notes are on the crystal's structure and ground state.", "The crystal lies 9 meV per atom above another structure of this formula, one from OQMD in space group Pmc2_1."]}, "run_times": {"this_property": ["r²SCAN single point with electric field gradients, 2 runs (8 atoms): 13 s (1,512 k-points) and 48 s (3,300 k-points) on 16 vCPUs.", "r²SCAN single point (8 atoms, 672 k-points): 10 s on 16 vCPUs (AMD EPYC).", "Together these used 19 vCPU-minutes."]}}